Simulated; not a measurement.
{"step": "TiCl4* → TiCl3* + Cl*", "covered_by": "Al*, 24 in the cell, or 17.5 a nm²", "face": "γ-TiAl(110)", "about": "Part of a network of reactions for the thermal atomic layer deposition of TiAl on itself. The slab was cut from the crystal at rev-vdW-DF2's lattice (a = 2.808, c = 4.064 Å), and is 8.4 Å thick, with its lowest 57% of atoms held and Al outermost. Its indices are those of the usual four-atom cell, whose a is √2 times that one. In rev-vdW-DF2 it had the lowest surface energy, by only 1 to 3%, of 8 endings of 5 low-index faces that aren't polar, each in its smallest cell, at chemical potentials midway between those of the film's equilibria with its two neighbouring solids. In rev-vdW-DF2's tests of this slab with Cl, CO and an adatom, a finer k-mesh than the energies' moved an energy of adsorption by up to 0.02 eV (1.3%), a wider cell (where the site was the same) by 0.02 eV (1.4%), and more held layers by 0.09 eV (6.0%), where the percentages are of those energies' mean size. The film is taken to be this form of the crystal, though it may grow in another, or be amorphous. The clean slab has no moment in rev-vdW-DF2, but r²SCAN+rVV10 has a magnetic state that is 5 meV an atom lower, which isn't used.", "method": "Plane-wave PAW DFT in our DFT code. rev-vdW-DF2 made the structures and vibrations, from starts that learned potentials proposed, and r²SCAN+rVV10, optB88-vdW and RPBE are single points on those structures. optB88-vdW is close kin to rev-vdW-DF2, so their agreement shows little. RPBE has no dispersion, so it binds large fragments too weakly, to the slab and to each other. A star marks what is adsorbed. Energies are electronic, with no zero-point energy unless they say so. PET-MAD ran with D3 dispersion. The slab is Al48Ti36, with its lowest 48 atoms held, in a cell of 1.37 nm² by 30 Å, with a dipole correction. Its k-mesh is 2×2 shifted for structures and 3×3 for energies, which are extrapolated from a Gaussian smearing of 0.2 eV. Each energy had a search for lower electronic states. rev-vdW-DF2's also tested for a magnet, and the other methods have spin only where it found one. In a bond or a structure the slab's atoms are marked (s) and the layer's (l), and z is from the slab's highest atom under the layer alone. Atoms count as bonded within 1.22 times the sum of their covalent radii plus 0.1 Å, and hollows of different stacking aren't told apart. Wavenumbers are with the slab held still, so by the reduced mass the stretch of a bond to one of its atoms is too low, by up to about half where that atom is much the lighter. The layer is held still too, so the stretch of a heavy atom's bond to one of its light atoms can be several times too low. The layer serves as the surface. Its atoms stay near their places in the lowest arrangement found in which all touch the slab, and none of the slab's moves by over about 1.8 Å. Each energy is taken against that layer alone. Whatever the equation names is added to the whole layer. Whether such a layer would form, or last at a process's temperature, isn't tested here. Each reactant and product is at its lowest found, in a cell of its own with the whole layer. But TiCl4* was sought by landing the free molecule, so a lower form may lie behind a barrier. A path may pass through such a form, and the values still count from the given one.", "the_layer_alone_in_rev-vdW-DF2": {"copies_by_their_bonds": {"Al to 4 Al and 1 Ti": 12, "Al to 1 Al": 12}, "contacts_of_bonding_length_between_copies": {"Al–Al": 72}}, "search": "The learned potential PET-MAD began 18 scans and 40 guesses with the bonds half made, and refined the lowest. Another search began from a low pose of TiCl4* that DFT had relaxed. DFT tried only the lowest few paths, and a lower one may exist. Moves between sites are taken to be faster than the step.", "known_errors": ["Against 15 barriers of small molecules on Ru, Rh, Ir and NiAl, derived from measurements (three are those of functionals that match molecular beams, one of them RPBE), the mean absolute error was 0.41 eV (46% of the mean size) in rev-vdW-DF2, 0.50 (55%) in r²SCAN+rVV10, 0.35 (39%) in optB88-vdW and 0.16 (18%) in RPBE. On average rev-vdW-DF2 put the 7 from the gas 0.56 eV (77%) too low, the 5 splittings on the surface 0.29 eV (31%) too low and the 3 recombinations 0.28 eV (22%) too high. In rev-vdW-DF2, 29 differences between them of over 0.2 eV (0.87 on average) were 58% off, and 86% had the right sign. So rev-vdW-DF2 missed our pass mark (0.2 eV and 25%, with differences under 50% off and 85% right in sign). RPBE met it. Trends between faces are barely tested. No measured case had a halogen, a precursor or a large ligand, or was on Mo or a silicide.", "In all 26 whole reactions that were checked against tabulated enthalpies (of metal halides, carbonyls and RuO₄), all four methods put the way from the gaseous precursor to the film too far uphill, by a mean 1.6 to 1.9 eV a molecule (47% to 57% of the mean size). Their spread doesn't show this error, and how it's shared among the steps is unknown.", "That check is of clean faces. Among spectators only two values were checked, water's binding among O on Ru and CO's barrier to burning among O on Rh (with 0.44 of a layer, against the measured 0.5), and the mean absolute error was 0.18 eV (20% of the mean size) in rev-vdW-DF2, 0.33 (37%) in r²SCAN+rVV10, 0.18 (21%) in optB88-vdW and 0.27 (30%) in RPBE. These are too few for a pass.", "A lower arrangement may exist. A fragment that is no step's reactant has seldom had such a start.", "Of 161 random states and tops on covered faces, a search twice as long from another seed found one lower by over 0.1 eV for 29 (18%), by 1.12 eV at most, and only a higher one for 25. It found one for 1 of the 2 that had none.", "In 14 random cases with no spin in the narrower cells, VASP's r²SCAN+rVV10 gave the saddles' heights over their two ends within 0.008 eV of this program's on average (1.0% of their mean size), and 0.04 eV at worst."], "outcome": "The top is a saddle that was converged on DFT's forces, with a negative curvature along its mode. DFT relaxations from its two sides gave the structures before and after it. Those could stop at 0.05 eV/Å, so either may be a shelf and no true minimum.", "top_above_the_reactants_eV": {"covered": {"rev-vdW-DF2": 0.34, "r²SCAN+rVV10": 0.41, "optB88-vdW": 0.34, "RPBE": 0.3, "range": "0.11 eV, 32% of their mean size (0.07 eV without RPBE)"}, "clean": {"rev-vdW-DF2": 0.58, "r²SCAN+rVV10": 0.66, "optB88-vdW": 0.57, "RPBE": 0.47}}, "top_above_the_free_molecule_eV": {"covered": {"rev-vdW-DF2": -1.3, "r²SCAN+rVV10": -1.5, "optB88-vdW": -1.33, "RPBE": -0.07, "range": "1.43 eV, 136% of their mean size (0.20 eV without RPBE)", "signs": "agree"}, "clean": {"rev-vdW-DF2": -1.87, "r²SCAN+rVV10": -1.97, "optB88-vdW": -1.93, "RPBE": -0.81}}, "rise_of_the_top_from_the_clean_face_eV": {"rev-vdW-DF2": 0.57, "r²SCAN+rVV10": 0.47, "optB88-vdW": 0.6, "RPBE": 0.73, "range": "0.26 eV, 44% of their mean size (0.13 eV without RPBE)", "signs": "agree"}, "rates": {"about": "By transition-state theory, at kT/h over the highest in free energy of the top and the two sides, with no tunnelling, diffusion or count of equivalent paths. Where two fragments meet, a constant is per site, and is to be multiplied by both coverages. The adsorbate's atoms vibrate harmonically on a rigid slab, with imaginary modes and those under 50 cm⁻¹ raised to that, which understates the entropy of what is loosely bound. They leave out the layer's own vibrations and the entropy of its arrangements. The products apart have no energy here, so no rise to them is counted.", "°C": [200, 300, 400], "forward": {"rev-vdW-DF2_zero_point_change_to_the_top_eV": -0.02, "rev-vdW-DF2_prefactor_over_the_top_at_300_°C_per_s": "1.0e+13", "log10_rate_constant_per_s": {"rev-vdW-DF2": [9.5, 10.2, 10.6], "r²SCAN+rVV10": [8.8, 9.6, 10.1], "optB88-vdW": [9.6, 10.2, 10.6], "RPBE": [10.0, 10.6, 11.0], "range": [1.2, 1.0, 0.9], "range_without_RPBE": [0.8, 0.6, 0.5]}}, "from_the_gas": {"about": "Of an ideal gas that is trapped at every collision, and then either leaves or takes this step, on 15 sites a nm².", "collisions_per_site_and_s_at_10_Pa": [5900.0, 5300.0, 4900.0], "log10_chance_per_collision": {"rev-vdW-DF2": [0.0, 0.0, 0.0], "r²SCAN+rVV10": [0.0, 0.0, 0.0], "optB88-vdW": [0.0, 0.0, 0.0], "RPBE": [-3.8, -3.8, -3.7], "range": [3.8, 3.8, 3.7], "range_without_RPBE": [0.0, 0.0, 0.0]}}}, "in_rev-vdW-DF2": {"apart": {"TiCl4*": "Ti to 5 Al; Cl to 1 Al (×4)"}, "along_the_path": {"before": {"eV_against_the_top_on_the_structures_mesh": -0.34, "parting_Ti1–Cl2_Å": 2.46, "bonded": "Ti to 5 Al; Cl to 1 Al (×4)"}, "top": {"eV_against_the_top_on_the_structures_mesh": 0.0, "parting_Ti1–Cl2_Å": 3.23, "bonded": "Ti to 5 Al; Cl to 2 Al; Cl to 1 Al (×3)"}, "after": {"eV_against_the_top_on_the_structures_mesh": -0.13, "parting_Ti1–Cl2_Å": 4.14, "bonded": "Ti to 5 Al; Cl to 2 Al; Cl to 1 Al (×3)"}}, "at_the_top": {"bonds_to_the_slab_Å": {"Ti1–Al(l)": [2.73, 2.83, 2.85, 2.9, 2.95], "Cl2–Al(l)": [2.37, 2.51], "Cl3–Al(l)": [2.42], "Cl4–Al(l)": [2.32], "Cl5–Al(l)": [2.34]}, "own_bonds_Å": {"Ti1–Cl3": 2.37, "Ti1–Cl4": 2.45, "Ti1–Cl5": 2.47}, "bader_charge_e": -1.97, "bader_charges_e": {"Ti1": 1.2, "Cl2": -0.86, "Cl3": -0.75, "Cl4": -0.78, "Cl5": -0.78}, "work_function_eV": {"the_layer_alone": 4.44, "with_it": 4.53}, "moment_of_the_cell_μB": 0.7, "wavenumbers_cm-1": "73i 49 64 71 96 110 122 133 146 162 180 209 261 285 328", "structure_Å": "Ti1 0.00 0.00 4.20; Cl2 1.97 2.52 4.62; Cl3 -1.46 1.62 5.13; Cl4 -1.42 -1.79 5.09; Cl5 1.89 -1.25 5.17; Al(l) -0.02 -0.17 1.47; Al(l) -2.02 1.39 2.79; Al(l) 2.08 1.20 2.66; Al(l) -2.00 -1.62 2.84; Al(l) 2.06 -1.64 2.88; Al(l) 2.01 4.26 2.82"}}, "doubts": ["Some of these results are doubtful; see the notes after them."], "notes_on_the_results": {"doubts": ["TiCl4* has a moment, but r²SCAN+rVV10 would make the whole slab a magnet. So that method ran without spin, and its energy includes rev-vdW-DF2's change with spin, of -0.02 eV.", "The top has a moment, but r²SCAN+rVV10 would make the whole slab a magnet. So that method ran without spin, and its energy includes rev-vdW-DF2's change with spin, of -0.02 eV."]}, "run_times": ["a search for a fragment's layers with the learned potential PET-MAD (114 atoms): 3,559 s on 16 vCPUs (AMD EPYC).", "anneals by molecular dynamics, and relaxations with a learned potential, and not DFT (108 atoms): 106 s on one shared H100.", "relaxations with a learned potential, and not DFT (108 atoms): 1 s on one shared H100.", "rev-vdW-DF2 relaxation of a slab in our DFT code, 2 runs (108 atoms): 40 to 51 s each on 16 vCPUs (AMD EPYC).", "rev-vdW-DF2 single point on a slab in our DFT code, with a search for lower electronic states, 4 runs (108 to 113 atoms): 25 to 504 s each on 16 vCPUs (AMD EPYC, Intel Xeon).", "a search for a fragment's poses with the learned potential PET-MAD (113 atoms): 604 s on 16 vCPUs (Intel Xeon).", "a search for a step's saddles with the learned potential PET-MAD, 3 runs (113 atoms): 1,220 to 2,181 s each on 16 vCPUs (AMD EPYC 9755, Intel Xeon).", "rev-vdW-DF2 search for a saddle and its ends in our DFT code, with the learned potential PET-MAD choosing the steps, 3 runs (113 atoms): 2,834 to 16,072 s each on 16 vCPUs (AMD EPYC 9755, Intel Xeon).", "r²SCAN+rVV10 single point on a slab in our DFT code, with a search for lower electronic states, 2 runs (108 to 113 atoms): 229 to 521 s each on 16 vCPUs (AMD EPYC, Intel Xeon).", "optB88-vdW single point on a slab in our DFT code, with a search for lower electronic states (108 atoms): 95 s on 16 vCPUs (Intel Xeon).", "RPBE single point on a slab in our DFT code, with a search for lower electronic states (108 atoms): 35 s on 16 vCPUs (AMD EPYC).", "rev-vdW-DF2 single point on a slab in our DFT code, with a search for lower electronic states (113 atoms): 195 s on 32 vCPUs (AMD EPYC).", "optB88-vdW single point on a slab in our DFT code, with a search for lower electronic states (113 atoms): 364 s on 32 vCPUs (AMD EPYC).", "RPBE single point on a slab in our DFT code, with a search for lower electronic states (113 atoms): 386 s on 32 vCPUs (Intel Xeon).", "rev-vdW-DF2 force constants of an adsorbate by finite differences in our DFT code (113 atoms): 836 s on 16 vCPUs (AMD EPYC)."]}